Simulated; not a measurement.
{"formula": "PrAgPb", "space_group": "P6_3mc", "property": "surface energy and work function", "of": {"face": "(1 0 -1 0)", "termination": "AgPb, with 2 Pr at 1.41 Å beneath it as cut"}, "method": {"name": "r²SCAN on a slab", "program": "our DFT code", "known_error": "In our r²SCAN tests, work functions were 0.2 eV too low on average and up to 0.7 (37 faces of 16 crystals), and five elements' mean surface energies within 21% of measurement; compounds' are untested."}, "notes": ["The surface stress is rough: in our test on one face of a metal, it went from 0.8 to 1.9 N/m with the mesh and the thickness.", "The slab is bare and stoichiometric. A learned potential (PET-OMat) chose its cut and starting positions, from which r²SCAN relaxed it. A reconstruction may have been missed, and no other thickness was tried.", "The values leave out spin–orbit coupling.", "The remaining notes are on the crystal's structure and ground state.", "Pr is calculated as trivalent, with its 4f electrons held in the core, so their moment and levels are left out. Its PAW file is pslibrary's, regenerated with an added f projector that was set by agreement with VASP.", "The ground state's values with spin–orbit coupling are our DFT code's without it, plus the changes that VASP finds in r²SCAN, since our DFT code can't add it with our PAW files that hold 4f electrons in the core."], "caution": "The crystal's structure or ground state is in some doubt; see the notes after the results.", "structure": {"cell": {"a": 4.874, "c": 7.8}, "sites": [["Pr", "2a", 0, 0, 0], ["Ag", "2b", "1/3", "2/3", 0.1923], ["Pb", "2b", "1/3", "2/3", 0.7813]], "relaxed_in": "r²SCAN", "starting_structure": "a calculated one from the Materials Project", "slab": {"atoms": 24, "thickness_A": 16.9, "surface_cell": {"a": 4.87, "b": 7.8, "gamma": 90.0}}}, "values": {"surface_energy_J_per_m2": 1.16, "work_function_eV": 4.27, "tensile_surface_stress_averaged_over_directions_N_per_m": 0.8, "outer_atoms_move_out_from_slab_middle_A": {"Ag": -0.05, "Pb": 0.07}}, "ground_state": {"method": "r²SCAN", "program": "our DFT code", "energy_above_hull_meV_per_atom": 0, "magnetic_order_without_4f_moments": "none"}, "notes_on_the_results": {"notes": ["The cut breaks 10.5 Ag–Pb (2.90 Å), 10.5 Pr–Ag (3.19 to 3.70 Å) and 10.5 Pr–Pb (3.29 to 3.57 Å) bonds per nm², for the two new faces together.", "Another cut of this face gives 1.18 J/m².", "The remaining notes are on the crystal's structure and ground state.", "Learned potentials relaxed some other structures of this formula and put them higher, and DFT didn't calculate them, so one may still be lower."]}, "run_times": {"this_property": ["The learned potential PET-OMat, first guess at the structure, which DFT may not use (6 atoms): 12 s on 4 vCPUs (Intel Xeon).", "The learned potential PET-OMat, screening and relaxations of candidate slabs, 3 runs (at most 112 atoms): from 23 s (1 face) to 3.3 min (12 faces) on 16 vCPUs (AMD EPYC), summing to 4.3 min.", "Our DFT code, r²SCAN relaxation in a fixed cell, 6 runs (cell with vacuum): from 15 s (12 atoms, 64 k-points, 5 steps) to 4.1 min (60 atoms, 16 k-points, 5 steps) on 16 vCPUs (Intel Xeon), summing to 10 min.", "Our DFT code, r²SCAN single point, 7 runs: from 61 s (12 atoms, 756 k-points) to 5.8 min (60 atoms, 30 k-points, cell with vacuum) on 16 vCPUs, summing to 14 min.", "Our DFT code, r²SCAN single point, 4 runs: from 32 s (6 atoms, 1,296 k-points) to 3.8 min (6 atoms, 1,380 k-points) on 4 vCPUs (Intel Xeon), summing to 7.1 min.", "Together these used 8.1 vCPU-hours.", "These runs were for 6 cuts of its faces together."]}}